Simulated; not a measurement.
{"formula": "Ti5NbGa3", "space_group": "P6_3/mcm", "property": "relaxed structure and formation energy", "method": {"name": "r²SCAN", "program": "dft", "known_error": "On alloys and other crystals with few anions or none in our tests, it missed measured formation enthalpies by 0.05 eV per atom and volumes by 1.5% on average. Its competing phases and elements may have used any of our builds. Put on one zero, their energies agreed within 0.13 meV per atom in nine of ten, but about one magnetic run in fifty ended in another state."}, "notes": ["A learned potential took the relaxation's first steps, and DFT finished it. No distortion of lower symmetry was looked for, except any that an order of spins or orbitals brings, so the crystal may be unstable against one.", "The hull is built from a list of measured and predicted phases of these elements, in the same method. Most of those were relaxed by a learned potential and then loosely by DFT, which in a few left the potential's cell as it was.", "In our tests the cohesive energies of 22 transition metals missed by 0.4 eV per atom on average, and a compound carries its elements' errors in proportion.", "The states at the Fermi level are averaged over about 0.1 eV.", "A label such as Ti1 counts that element's sites, in the structure's order.", "The formation energy is relative to ω-Ti (lower in r²SCAN than its usual form), bcc Nb and α-Ga.", "Our list of phases has no other structure of this formula, so none was compared.", "r²SCAN can give a metal moments that are too large, or that the real one lacks, and can choose the wrong order."], "caution": "Some of these results are doubtful; see the notes after them.", "values": {"formation_energy_eV_per_atom": -0.465, "energy_above_hull_meV_per_atom": 0, "cohesive_energy_eV_per_atom": 4.73, "band_gap_eV": 0.0, "states_at_fermi_level_per_eV_per_atom": 0.48, "unenhanced_sommerfeld_coefficient_mJ_per_K2_per_mol_of_atoms": 1.13, "density_g_per_cm3": 6.19, "volume_Å3_per_atom": 16.14, "magnetic_order": "ferromagnetic", "kind_of_order_is_decided_in_this_method": true, "net_moment_μB_per_formula_unit": 1.44, "dimensions_of_bonding": 3, "is_polar": false, "nearest_neighbours_Å": {"Ti–Ga": 2.61, "Nb–Nb": 2.72, "Ti–Ti": 2.72}, "neighbours": {"Ti1": "8 Ti (2 at 2.72 and 6 at 2.96 Å) and 6 Ga at 2.94 Å", "Ti2": "5 Ga (1 at 2.61, 2 at 2.62 and 2 at 2.72 Å), 2 Nb at 2.94 Å and 4 Ti at 2.96 Å", "Nb": "2 Nb at 2.72 Å, 6 Ti at 2.94 Å and 6 Ga at 2.97 Å", "Ga": "9 Ti at 2.61 to 2.94 Å and 2 Nb at 2.97 Å"}, "shortest_distances_of_other_pairs_Å": {"Ga–Ga": 3.75}, "lowest_mixture_of_other_formulas": [{"formula": "Ti3NbGa2", "space_group": "P-3m1", "share_of_atoms": 0.667, "formation_energy_eV_per_atom": -0.468, "structure_is_by_analogy": true}, {"formula": "Ti2Ga", "space_group": "P6_3/mmc", "share_of_atoms": 0.333, "formation_energy_eV_per_atom": -0.46, "structure_is_from": "the Materials Project"}], "energy_above_that_mixture_meV_per_atom": 0}, "structure": {"cell": {"a": 7.848, "c": 5.446}, "sites": [["Ti", "4d", "1/3", "2/3", 0], ["Ti", "6g", 0.3316, 0, 0.25], ["Nb", "2b", 0, 0, 0], ["Ga", "6g", 0.6643, 0, 0.25]], "relaxed_in": "r²SCAN", "before_relaxation": {"source": "a calculated one from the Alexandria database", "space_group": "P6_3/mcm", "cell": {"a": 7.882, "c": 5.45}, "sites": [["Ti", "4d", "1/3", "2/3", 0], ["Ti", "6g", 0.3323, 0, 0.25], ["Nb", "2b", 0, 0, 0], ["Ga", "6g", 0.6643, 0, 0.25]]}}, "notes_on_the_results": {"notes": ["The relaxed crystal is itself among the listed phases, one from Alexandria.", "In its magnetic order, a distortion shifts atoms by up to 0.03 Å, which is averaged out in the structure that is given."]}, "run_times": {"relaxation_and_ground_state": ["The learned potential PET-MAD, first guess at the structure, which DFT may not use (18 atoms): 19 s on 4 vCPUs (AMD EPYC).", "r²SCAN single point, 2 runs (18 atoms): 16 s (200 k-points, light settings) and 19 s (45 k-points, spin-polarised) on 4 vCPUs (AMD EPYC).", "r²SCAN single point, 12 runs (spin-polarised): from 13 s (18 atoms, 200 k-points, light settings) to 81 s (36 atoms, 144 k-points, light settings) on 16 vCPUs (AMD EPYC), summing to 7.2 min.", "r²SCAN relaxation, 3 runs (18 atoms, spin-polarised, 5 steps): from 23 s (175 k-points) to 70 s (441 k-points) on 16 vCPUs (AMD EPYC), summing to 2.1 min.", "r²SCAN single point, 4 runs (36 atoms, spin-polarised, light settings): from 5.7 min (100 k-points) to 63 min (144 k-points) on 16 vCPUs (AMD EPYC), summing to 2.0 h.", "r²SCAN single point with band energies (18 atoms, 324 k-points, bands at 95 k-points, spin-polarised): 44 s on 16 vCPUs (AMD EPYC).", "Together these used 35 vCPU-hours."]}}